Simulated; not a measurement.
{"formula": "Ga2Si2O7", "space_group": "P2_1/c", "property": "point defect", "of": {"defect": "F on O's site", "site": ["O", "4e", 0.2991, 0.5085, 0.1506]}, "method": {"name": "HSE06 supercell at one k-point, with the atoms held where r²SCAN left them after a search in PBEsol, and corrected for its size", "program": "VASP 6.6.1, with our DFT code for the band gap and the permittivities, and pydefect 0.10.1 for the correction"}, "notes": ["Only the nearest neighbours are listed, so longer bonds may be left out.", "The remaining notes are on the crystal's structure and ground state.", "The gap in r²SCAN is typically 20 to 30% too narrow, by our tests."], "caution": "Some of these results are doubtful; see the notes after them.", "values": {"host_band_gap_eV": 5.83, "stable_charges": [1, -1], "transition_levels": [{"charges": "+1/-1", "above_valence_band_eV": 4.94, "below_conduction_band_eV": 0.89}]}, "structure": {"cell": {"a": 4.74, "b": 9.414, "c": 5.525, "beta": 102.31}, "sites": [["Ga", "4e", 0.3486, 0.1823, 0.6462], ["Si", "4e", 0.152, 0.6014, 0.3321], ["O", "2a", 0, 0, 0], ["O", "4e", 0.1029, 0.2091, 0.3102], ["O", "4e", 0.2991, 0.5085, 0.1506], ["O", "4e", 0.4044, 0.7018, 0.502]], "relaxed_in": "r²SCAN", "starting_structure": "a calculated one from the Alexandria database"}, "ground_state": {"method": "r²SCAN", "program": "our DFT code", "energy_above_hull_meV_per_atom": 32, "magnetic_order": "none"}, "notes_on_the_results": {"notes": ["Charges from +1 to −1 were calculated, in a supercell of 88 atoms whose images lie 9.9 Å apart. There, at one mean-value k-point, away from Γ, VASP relaxed 14 defect structures with PBEsol, and then, with r²SCAN, the best at each charge that the defect held. A relaxation stops, often at its first step in the second functional, once it is predicted to gain under 4 meV more in the first or 8 meV in the second, and that gain is counted. One that runs out of steps may have up to 50 meV left. The size correction (after Kumagai and Oba) uses a static permittivity of 6.6 to 10.4 by axis. Of three sites it is on the one that is lowest at a charge of +1, by 0.16 and 0.83 eV in PBEsol. Its other charges were started only there, and on another site its levels may differ. Of the four sites that O has, only three were calculated.", "VASP then ran HSE06 on three of the defect's structures and on the perfect cell, with the atoms held. Those are the states that were stable in r²SCAN or might become so, and the hybrid hasn't tested any other charge. The valence-band top is the perfect cell's highest level, moved by r²SCAN's step from its k-point to the true top, and the gap of 5.8 eV is HSE06's by our DFT code.", "As the Fermi level rises through the gap, the defect's charge goes from +1 to −1. (+1/−1) lies 4.94 eV above the valence-band top and 0.89 eV below the conduction-band bottom. It takes more than one electron at once (negative U), and there the charge 0 lies 0.23 eV higher.", "Counting from the valence-band top, the study from r²SCAN's energies, in the same gap, has (+1/0) at 4.42 eV; (0/−1) unsettled at 5.31 eV. That study's energy at a charge of 0 isn't plain r²SCAN's, whose self-interaction tends to spread a carrier. The trapped electron's energy is taken from its orbital, as calculated in the same structure without that carrier.", "At a charge of +1, it has 1 Si at 1.68 Å and 1 Ga at 2.02 Å, where O had 1 Si at 1.60 Å and 1 Ga at 1.81 Å. At a charge of −1, it has 1 Si at 1.81 Å and 1 Ga at 2.15 Å, where O had 1 Si at 1.60 Å and 1 Ga at 1.81 Å (of which 1 Ga is now 2.66 Å away), and lies 1.3 Å off the site.", "With self-interaction taken out, the study in r²SCAN traps an electron 1.41 eV from the conduction-band bottom, at a charge of 0. Methods can differ by half an eV or more on such a carrier, even on one structure.", "HSE06 often makes so wide a gap too narrow, by a few tenths of an eV or, in the widest, by over 2 eV, so levels may lie further from one edge or both than is given, and one just inside the true gap may be missed.", "The remaining notes are on the crystal's structure and ground state.", "Learned potentials relaxed some other structures of this formula and put them higher, and DFT didn't calculate them, so one may still be lower."], "on_the_method": {"known_error": "Twenty donors' levels were 0.13 eV from measured ones on average, but the eight deeper than 0.1 eV were 0.3 off and the worst 1.2."}}, "run_times": {"this_property": ["Our DFT code, r²SCAN single point (22 atoms, 40 k-points): 8 s on 4 vCPUs (Intel Xeon 6975P-C).", "Our DFT code, HSE06 single point with band energies (22 atoms, 24 k-points, bands at 3 k-points): 76 s on 16 vCPUs (AMD EPYC).", "Our DFT code, r²SCAN single point with band energies (22 atoms, 90 k-points, bands at 4 k-points): 5 s on 16 vCPUs (AMD EPYC).", "Our DFT code, r²SCAN DFPT Γ-point phonons, permittivity and Born charges with their ground state (22 atoms, 40 k-points, further k-points of its own for the field's response): 28 s on 16 vCPUs (AMD EPYC).", "pydefect, finite-size charge corrections, 18 runs: 2 to 3 s each on 4 vCPUs, summing to 43 s.", "Its runs, timed or not, include those on the perfect crystal, and the semilocal search for the defect's structures."]}}